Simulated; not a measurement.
{"formula": "Y3Al5O12", "space_group": "Ia-3d", "property": "the elastic constants, and the bulk, shear and Young's moduli", "method": {"name": "small strains, starting from the crystal as relaxed in revTPSS", "program": "VASP 6.6.1", "run_in": "revTPSS", "as_run": ["VASP strained the relaxed crystal, in revTPSS."], "in_general": "The cell is strained slightly along each independent direction, its atoms are relaxed, and the elastic constants are read from the stresses, in the ground state's own method and magnetic order. The moduli are Hill's means for a dense polycrystal at 0 K. They say how a perfect crystal gives at first, and nothing of when it yields or breaks. Our DFT code, VASP or ABINIT gives the forces and stresses, and our own scripts fit the constants to them. Outside our DFT code they also relax the atoms, and they correct VASP's stress for its cutoff."}, "notes": ["VASP strained the relaxed crystal, in revTPSS."], "structure": {"cell": {"a": 12.044}, "sites": [["Y", "24c", 0.125, 0, 0.25], ["Al", "16a", 0, 0, 0], ["Al", "24d", 0.375, 0, 0.25], ["O", "96h", 0.0306, 0.0509, 0.6489]], "relaxed_in": "revTPSS", "starting_structure": "a measured one from the Crystallography Open Database"}, "values": {"bulk_modulus_in_GPa": 179, "shear_modulus_in_GPa": 106, "Young's_modulus_in_GPa": 265}, "notes_on_the_results": {"notes": ["Elastic constants in GPa (atoms relaxed under strains of about 1%): C₁₁ = 319, C₁₂ = 109, C₄₄ = 106.", "A polycrystal, by Hill's mean: bulk modulus 179 GPa, shear modulus 106 GPa, Young's modulus 265 GPa, Poisson's ratio 0.25."]}, "run_times": {"this_calculation": ["The learned potential PET-OMat, finite-difference Hessian to precondition DFT's relaxation, 2 runs (80 atoms): 24 to 26 s each on 4 vCPUs (AMD EPYC).", "VASP, revTPSS relaxation in a fixed cell for the elastic constants, 2 runs (80 atoms, 3×3×3 k-mesh, 3 steps): 30 to 32 min each on 32 vCPUs.", "Together these used 33 vCPU-hours."]}}